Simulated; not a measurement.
{"formula": "K2Ge(IO3)6", "space_group": "R-3", "property": "point defect", "of": {"defect": "Pm on K's site"}, "method": {"name": "r²SCAN supercell at one k-point, searched from several starting structures in PBEsol, corrected for its size, and set against HSE06's band edges, with the 4f electrons of Pm held in the core, as many as Pm³⁺ has", "program": "VASP 6.6.1, with our DFT code for the band edges and the permittivity, and pydefect 0.10.1 for the correction", "known_error": "This sort of defect wasn't checked systematically, but donors' levels deeper than 0.1 eV were 0.4 eV from measured ones on average, and anion vacancies' 0.6 eV; any level at which the 4f shell of Pm gains or loses an electron is missing, and so is any charge that needs one; formation energies were 0.5 eV off for Schottky and Frenkel pairs, nearly all in halides, and a like calculation of neutral oxygen vacancies was 0.8 eV off."}, "notes": ["Charges from +2 to 0 were calculated, in a supercell of 54 atoms whose images lie 10.0 Å apart. There, at one mean-value k-point, away from Γ, VASP relaxed eleven defect structures with PBEsol, and then, with r²SCAN, the best at each charge that the defect held. A relaxation stops, often at its first step in the second functional, once it is predicted to gain under 4 meV more in the first or 8 meV in the second, and that gain is counted. One that runs out of steps may have up to 50 meV left. The size correction (after Kumagai and Oba) uses a static permittivity of 11.4 to 13.1 by axis.", "The remaining notes are on the crystal's structure and ground state.", "The gap in r²SCAN is typically 20 to 30% too narrow, by our tests."], "caution": "Some of these results are doubtful; see the notes after them.", "structure": {"cell": {"a": 11.167, "c": 11.394}, "sites": [["K", "6c", 0, 0, 0.3244], ["Ge", "3a", 0, 0, 0], ["I", "18f", 0.0208, 0.4104, 0.7742], ["O", "18f", 0.0532, 0.5716, 0.3611], ["O", "18f", 0.0641, 0.5362, 0.1205], ["O", "18f", 0.0794, 0.1556, 0.1013]], "relaxed_in": "r²SCAN", "starting_structure": "a measured one from the Crystallography Open Database"}, "values": {"host_band_gap_eV": 4.53, "stable_charges": [2, 0], "further_charges_may_be_stable": true, "transition_levels": [{"charges": "+2/0", "above_valence_band_eV": 3.05, "below_conduction_band_eV": 1.48}], "formation_energy_with_fermi_level_at_valence_band_top_eV": {"+2": -2.02, "+1": 1.46, "0": 4.08}, "formation_energy_with_fermi_level_in_mid_gap_eV": 2.5, "growth_for_these_energies": {"chemical_potentials_from_elements_at_0_K_eV": {"Pm": -10.6, "K": -3.94}, "in_equilibrium_with": ["solid GeO₂ from the Materials Project", "solid KIO₃ from the Materials Project", "solid Pm(IO₃)₃ (structure by analogy)"]}, "capture_of_a_carrier": {"charge_before": 0, "captures": "hole", "zero_phonon_line_eV": 2.62, "relaxation_energy_eV": 1.29, "mean_phonon_energy_meV": 41, "huang_rhys_factor": 31.9, "classical_barrier_to_nonradiative_capture_eV": 0.34, "emission_peak_if_radiative_eV": 1.33, "emission_width_at_300_K_eV": 0.67}}, "ground_state": {"method": "r²SCAN", "program": "our DFT code", "energy_above_hull_meV_per_atom": 0, "magnetic_order": "none"}, "notes_on_the_results": {"notes": ["Aligned by the mean electrostatic potential, HSE06's valence-band top lies 0.61 eV below r²SCAN's, and its conduction-band bottom 0.28 eV above r²SCAN's, whose gap is 3.64 eV with the supercell's settings. These values leave out spin–orbit coupling, which narrows the ground state's gap by 0.05 eV. Unless it is said below, a deep level stays put while those edges move, so its depth changes by that edge's shift.", "The level (+2/0) takes more than one electron at once (negative U), and there the charge +1 lies 0.43 eV higher.", "At a charge of +2, it has 9 O at 2.43 to 3.18 Å, where K had 9 O at 2.76 to 2.99 Å, and lies 0.4 Å off the site. At a charge of 0, it has 9 O at 2.28 to 3.15 Å, where K had 9 O at 2.76 to 2.99 Å, and lies 0.4 Å off the site.", "By these energies the crystal can't form from I₂ and O₂ at 1000 K and 1 bar (−1.06 eV for I and −1.10 eV for O), so the growth that needs the least of those gases is taken, whether or not it is the best.", "At a charge of 0 the defect can capture a hole from the valence-band top, which frees 2.62 eV. The atoms then move, by 5.4 amu^½ Å in mass-weighted distance, and give 1.29 eV to phonons, so the emission peaks at 1.33 eV. Of that relaxation, 0.34 eV is the correction for the cell's size, mostly for the ions' polarisation beyond it. The motion and its forces are only those within the cell. By the forces that set off that motion, the phonons' mean energy is 41 meV, and so the Huang–Rhys factor is 32. That makes the band 0.54 eV wide at half its height in the cold, and 0.67 eV at 300 K. The two states' parabolas cross 0.34 eV up, which is the classical barrier to capture without light. Any error in HSE06's gap passes into these energies. This capture is at the level (+1/0), 2.62 eV above the valence-band top and 1.91 eV below the conduction-band bottom. That isn't among the levels above, since the state at a charge of +1 misses being stable by 0.43 eV where it comes nearest. In that state, with one unpaired electron and 46% of the atoms' spin on one I, it has 9 O at 2.29 to 3.19 Å, where K had 9 O at 2.76 to 2.99 Å, and lies 0.4 Å off the site. Stiff modes rule the phonons' mean energy, so the Huang–Rhys factor is a lower bound. This isn't the light of a transition within Pm's own d or f shells, which wasn't calculated. The hole is taken from its band's edge, though by this method it first traps itself in this crystal, by 0.50 eV, which would lower the zero-phonon line by as much. In our tests in GaN, this method's emission peaks were 0.15 to 0.9 eV too low.", "The 4f electrons of Pm are held in the core, so any band edge, level or trapping that they would bring is left out. No run was made at a negative charge, since the search stops where PBEsol shows no level of the defect's own for more electrons, so such a state isn't ruled out.", "With the Fermi level less than 1.01 eV above the valence-band top its energy is below zero, so it would form until it had pushed the Fermi level back.", "Only the nearest neighbours are listed, so longer bonds may be left out. HSE06 often makes so wide a gap too narrow, by a few tenths of an eV or, in the widest, by over 2 eV, so levels may lie further from one edge or both than is given, and one just inside the true gap may be missed. The edges' error also passes into the formation energies of charged states, and of those with a shallow or localised carrier."]}, "run_times": {"this_property": ["Our DFT code, HSE06 single point with band energies (27 atoms, 3×3×3 k-mesh, bands at 2 k-points): 2.0 min on 16 vCPUs (Intel Xeon).", "Our DFT code, r²SCAN single point with band energies (27 atoms, 54 k-points, bands at 4 k-points): 11 s on 16 vCPUs (Intel Xeon).", "Our DFT code, r²SCAN DFPT Γ-point phonons, permittivity and Born charges with their ground state (27 atoms, 3×3×3 k-mesh, further k-points of its own for the field's response): 81 s on 16 vCPUs (Intel Xeon).", "pydefect, finite-size charge corrections, 10 runs: 1 to 3 s each on 4 vCPUs (AMD EPYC), summing to 21 s.", "Its runs, timed or not, include those on the perfect crystal, and any on an element, but not those behind its hull of competing phases."]}}